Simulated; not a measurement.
{"formula": "FeTaTe3", "space_group": "P2_1/m", "property": "altermagnetism and spin splitting", "method": {"name": "r²SCAN+rVV10", "program": "dft", "known_error": "Its classing of a given order agreed with a second analysis for all 137 antiferromagnets in our tests, so it is as sure as the calculated order and structure."}, "notes": ["These values belong to the calculated collinear order, which may well not be the real one, and another order would have others.", "In the calculated order, spins are opposed in all of the Fe–Fe pairs at 2.95 Å and in none at 3.69 Å. The real crystal's pattern can be another.", "The values leave out spin–orbit coupling.", "The remaining notes are on the crystal's structure and ground state.", "r²SCAN's large moments can open a gap in a chalcogenide or pnictide of Fe, Co or Ni that is really a metal, as FeSe is, though a real gap may also be over twice as wide.", "r²SCAN+rVV10 can choose the wrong magnetic order, or give one to a crystal that really has none."], "values": {"is_altermagnet": false, "largest_spin_moment_within_a_sphere_μB": 2.78}, "structure": {"cell": {"a": 7.623, "b": 3.691, "c": 10.413, "beta": 114.04}, "sites": [["Fe", "2e", 0.0339, 0.25, 0.402], ["Ta", "2e", 0.9609, 0.25, 0.8009], ["Te", "2e", 0.2287, 0.25, 0.6782], ["Te", "2e", 0.3237, 0.25, 0.3385], ["Te", "2e", 0.7864, 0.25, 0.0006]], "relaxed_in": "r²SCAN+rVV10", "starting_structure": "a calculated one from the Materials Project"}, "ground_state": {"method": "r²SCAN+rVV10", "program": "dft", "energy_above_hull_meV_per_atom": 0, "magnetic_order": "antiferromagnetic"}, "notes_on_the_results": {"notes": ["It isn't an altermagnet, since an inversion takes one spin's atoms to the other's, which makes the two spins' bands the same at every k-point. None of the orders that were searched is one."]}}